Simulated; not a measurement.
{"formula": "Au3ScO6", "space_group": "P-1", "property": "point defect", "of": {"defect": "Mg on Sc's site"}, "method": {"name": "r²SCAN supercell at one k-point, searched from several starting structures in PBEsol, relaxed in VASP, given its energies by single points in our DFT code, corrected for its size, and set against HSE06's band edges", "program": "VASP 6.6.1 for the supercells' structures, with our DFT code for their energies, our DFT code for the band edges and the permittivity, and pydefect 0.10.1 for the correction", "known_error": "Twenty-four acceptors' levels were 0.26 eV from measured ones on average, and mostly too deep, and localised holes were up to 0.8 eV too deep; formation energies were 0.5 eV off for Schottky and Frenkel pairs, nearly all in halides, and a like calculation of neutral oxygen vacancies was 0.8 eV off. All those tests but the oxygen vacancies' had VASP's energies for the supercells, and not our DFT code's. The cells weren't relaxed again in our DFT code, which would usually change the energies only slightly."}, "notes": ["Charges from +1 to −1 were calculated, in a supercell of 60 atoms whose images lie 9.6 Å apart. There, at one mean-value k-point, away from Γ, VASP relaxed eight defect structures with PBEsol, and then, with r²SCAN, the best at each charge that the defect held. A relaxation stops, often at its first step in the second functional, once it is predicted to gain under 4 meV more in the first or 8 meV in the second, and that gain is counted. One that runs out of steps may have up to 50 meV left. The size correction (after Kumagai and Oba) uses a static permittivity of 9.4 to 12.9 by axis.", "The remaining notes are on the crystal's structure and ground state.", "In our tests on compounds of Rh, Ir, Pd, Pt or Au with oxygen or a halogen, the gap in r²SCAN was typically 30 to 50% narrower than HSE06's, which may itself be too wide."], "caution": "Some of these results are doubtful; see the notes after them.", "structure": {"cell": {"a": 4.367, "b": 5.727, "c": 5.832, "alpha": 67.9, "beta": 87.1, "gamma": 90.82}, "sites": [["Au", "1a", 0, 0, 0], ["Au", "1e", 0.5, 0.5, 0], ["Au", "1f", 0.5, 0, 0.5], ["Sc", "1g", 0, 0.5, 0.5], ["O", "2i", 0.1793, 0.1435, 0.6517], ["O", "2i", 0.2393, 0.6884, 0.154], ["O", "2i", 0.3172, 0.6549, 0.6745]], "relaxed_in": "r²SCAN", "starting_structure": "a guess, made by putting other elements into another crystal's structure, and relaxing or resizing it with learned potentials"}, "values": {"host_band_gap_eV": 2.54, "stable_charges": [0, -1], "further_charges_may_be_stable": true, "transition_levels": [{"charges": "0/-1", "above_valence_band_eV": 0.36, "below_conduction_band_eV": 2.18}], "formation_energy_with_fermi_level_at_valence_band_top_eV": {"0": 1.02, "-1": 1.37}, "formation_energy_with_fermi_level_in_mid_gap_eV": 0.11, "growth_for_these_energies": {"chemical_potentials_from_elements_at_0_K_eV": {"Mg": -5.74, "Sc": -9.22}, "in_equilibrium_with": ["elemental Au", "solid Sc₂O₃ from the Materials Project", "solid MgAu₂O₃ from our own calculations"]}, "unpaired_electrons": {"0": 1, "-1": 0}}, "ground_state": {"method": "r²SCAN", "program": "our DFT code", "energy_above_hull_meV_per_atom": 0, "magnetic_order": "none"}, "notes_on_the_results": {"notes": ["Aligned by the mean electrostatic potential, HSE06's valence-band top lies 0.84 eV below r²SCAN's, and its conduction-band bottom 0.47 eV above r²SCAN's, whose gap is 1.23 eV with the supercell's settings. These values leave out spin–orbit coupling, which narrows the ground state's gap by 0.02 eV. Unless it is said below, a deep level stays put while those edges move, so its depth changes by that edge's shift.", "The formation energies and levels are from single points in our DFT code with r²SCAN, at the same k-point, on the structures that VASP relaxed: the perfect cell's and the defect's at charges of 0 and −1, and also as the trapped hole distorts it. The elements' energies are our DFT code's too, as the chemical potentials are. The structures, the spins, the orbitals that decide which states count and the relaxation that follows a capture are VASP's. So are r²SCAN's own gap and band edges above.", "At the level (0/−1) the hole is localised on and around one O (one with 2 Au and 1 Mg neighbours), though it is at the point of spreading. Its energy is taken from the orbital that it empties, in the distorted cell with that orbital filled, since r²SCAN would spread it out, and moves with the valence-band top from r²SCAN to HSE06. In our tests holes that spread this far over their neighbours came out 0.2 to 0.3 eV too deep in a cell of the usual size. It isn't known whether the defect can turn positive, since no starting structure put a second hole into the first one's distortion.", "At a charge of −1, it has 6 O at 2.04 to 2.13 Å, where Sc had 6 O at 2.08 to 2.13 Å. At a charge of 0 the defect has the localised hole. 26% of its orbital is on one O, with 24% in all on two Au and 15% in all on two more O nearby. The first O's 2 bonds to Au, of 1.97 Å, shorten by 0.01 Å, and its bond to Mg, of 2.05 Å, lengthens by 0.06 Å.", "By these energies the crystal can't form from O₂ at 1000 K and 1 bar (−1.10 eV for O), so the growth that needs the least of that gas is taken, whether or not it is the best.", "The following capture's numbers are only for information, and aren't settled, since the carrier is loosely trapped, and in GaN such a one's emission came out 0.8 eV too low. At a charge of 0 the defect can capture an electron from the conduction-band bottom, which frees 2.18 eV. The atoms then move, by 1.0 amu^½ Å in mass-weighted distance, and give 0.21 eV to phonons, so the emission peaks at 1.97 eV. Of that relaxation, 0.12 eV is the correction for the cell's size, mostly for the ions' polarisation beyond it. The motion and its forces are only those within the cell. By the forces that set off that motion, the phonons' mean energy is 64 meV, and so the Huang–Rhys factor is 3.3. That makes the band 0.27 eV wide at half its height in the cold, and 0.30 eV at 300 K. The two states' parabolas cross 4.6 eV up, which is the classical barrier to capture without light. Any error in HSE06's gap passes into these energies.", "With the Fermi level less than 1.16 eV below the conduction-band bottom its energy is below zero, so it would form until it had pushed the Fermi level back.", "Only the nearest neighbours are listed, so longer bonds may be left out. HSE06 often makes so wide a gap too narrow, by a few tenths of an eV or, in the widest, by over 2 eV, so levels may lie further from one edge or both than is given, and one just inside the true gap may be missed. The edges' error also passes into the formation energies of charged states, and of those with a shallow or localised carrier."]}, "run_times": {"this_property": ["Our DFT code, r²SCAN single point (10 atoms, 72 k-points): 9 s on 4 vCPUs (AMD EPYC).", "Our DFT code, HSE06 single point with band energies (10 atoms, 120 k-points, bands at 4 k-points): 76 s on 16 vCPUs (AMD EPYC).", "Our DFT code, r²SCAN single point with band energies (10 atoms, 140 k-points, bands at 4 k-points): 14 s on 4 vCPUs (AMD EPYC).", "Our DFT code, r²SCAN DFPT Γ-point phonons, permittivity and Born charges with their ground state (10 atoms, 180 k-points, further k-points of its own for the field's response): 63 s on 16 vCPUs (AMD EPYC).", "pydefect, finite-size charge corrections, 12 runs: 2 to 3 s each on 4 vCPUs (AMD EPYC), summing to 27 s.", "Our DFT code, r²SCAN single point, 4 runs (60 atoms, 1 k-point): from 20 s to 47 s (spin-polarised) on 4 vCPUs (Intel Xeon), summing to 1.9 min.", "Our DFT code, r²SCAN single point with band energies (10 atoms, 140 k-points, bands at 16 k-points): 26 s on 4 vCPUs (Intel Xeon).", "Its runs, timed or not, include those on the perfect crystal, and any on an element, but not those behind its hull of competing phases."]}}